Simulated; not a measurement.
{"formula": "Sr3InTi2O9", "space_group": "P-3m1", "property": "electric field gradients and quadrupole couplings", "method": {"name": "r²SCAN", "program": "dft", "known_error": "In our tests on 74 crystals, none a known magnet or with a U, 83 quadrupole couplings lay typically 10% from the measured ones, but small ones can be far off, and in four salts with nearly degenerate d orbitals Fe's Mössbauer splittings were mostly 1.6 to 3 times too large."}, "notes": ["The gradients are for atoms at rest. Vzz is the tensor's principal value of largest size. A coupling is the size of eQVzz/h, for the isotope's tabulated quadrupole moment Q (Stone, IAEA, INDC(NDS)-0833, 2021). A site's number counts its element's sites in the structure's order.", "Spin–orbit coupling is left out, which can move the gradients at and beside In. In our tests it moved some heavy elements' by next to nothing, and Bi's in Bi₂Se₃ by over half.", "The gradients are those of the magnetic state, whose order, uneven filling of the orbitals or slight distortion can give a site a gradient or an asymmetry that the structure's symmetry forbids. Where it makes a site's atoms differ, the largest is given. An NQR line leaves out the hyperfine field of that order, which would split it.", "The remaining notes are on the crystal's structure and ground state.", "r²SCAN can give a metal moments that are too large, or that the real one lacks, and can choose the wrong order."], "caution": "Some of these results are doubtful; see the notes after them.", "structure": {"cell": {"a": 5.652, "c": 6.956}, "sites": [["Sr", "1a", 0, 0, 0], ["Sr", "2d", "1/3", "2/3", 0.3244], ["In", "1b", 0, 0, 0.5], ["Ti", "2d", "1/3", "2/3", 0.8314], ["O", "3e", 0.5, 0, 0], ["O", "6i", 0.1729, 0.8271, 0.68]], "relaxed_in": "r²SCAN", "starting_structure": "a calculated one from the Alexandria database"}, "values": {"sites": {"Sr1": {"Vzz_1e21_V_per_m2": -0.01}, "Sr2": {"Vzz_1e21_V_per_m2": 0.36, "asymmetry": 0.0, "isotope": "87Sr", "quadrupole_coupling_size_MHz": 2.63, "highest_NQR_line_MHz": 0.438}, "In": {"Vzz_1e21_V_per_m2": -1.69, "asymmetry": 0.0, "Vzz_axis": "along c", "isotope": "115In", "quadrupole_coupling_size_MHz": 31.5, "highest_NQR_line_MHz": 5.25}, "Ti": {"Vzz_1e21_V_per_m2": 0.47, "asymmetry": 0.0, "isotope": "49Ti", "quadrupole_coupling_size_MHz": 2.79, "highest_NQR_line_MHz": 0.598}, "O1": {"Vzz_1e21_V_per_m2": -1.33, "asymmetry": 0.09, "isotope": "17O", "quadrupole_coupling_size_MHz": 0.822, "highest_NQR_line_MHz": 0.246}, "O2": {"Vzz_1e21_V_per_m2": 1.81, "asymmetry": 0.06, "isotope": "17O", "quadrupole_coupling_size_MHz": 1.12, "highest_NQR_line_MHz": 0.336}}}, "ground_state": {"method": "r²SCAN", "program": "dft", "energy_above_hull_meV_per_atom": 78, "magnetic_order": "ferromagnetic", "kind_of_order_is_decided_in_this_method": false}, "notes_on_the_results": {"notes": ["By Löwdin's projections, In's p orbital along the axis of Vzz holds 0.43 electrons, and the two across it 0.43 each on average. These counts move charge from anions to cations, so they compare only between sites with like neighbours, and to about 0.03 electron. In our tests an imbalance of under 0.2 electron followed the gradient poorly.", "At Sr1, Sr2, Ti, O1 and O2, a coarser mesh of k-points may change the gradient by up to a quarter, or by 0.04 × 10²¹ V/m² where it is small.", "At Sr1 the asymmetry comes out as 0.00, and 87Sr's coupling and highest NQR line as 0.074 and 0.012 MHz. Only Vzz is given as a value, and it shows only that the gradient is near zero, since in a metal so small a one may be mostly the k-mesh's noise.", "The remaining notes are on the crystal's structure and ground state.", "The magnetic order is undecided, since the lowest states are too close to rank with confidence.", "The ground state's Fermi level lies about 0.3 eV below a gap of about 3.1 eV, with 1 hole between them for every 15 atoms. The crystal's carriers and moments are those of holes in its anions' p bands. A functional without exact exchange spreads such holes too far, and so can a hybrid on the same symmetric structure. A real crystal would probably trap them, on single anions or in bonds between two, and not be a magnetic metal."]}, "run_times": {"this_property": ["r²SCAN single point with electric field gradients, 2 runs (15 atoms, spin-polarised): 19 s (525 k-points) and 31 s (972 k-points) on 16 vCPUs (AMD EPYC).", "r²SCAN single point (15 atoms, 525 k-points, spin-polarised): 25 s on 16 vCPUs (AMD EPYC).", "Together these used 20 vCPU-minutes."]}}